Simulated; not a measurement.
{"formula": "RbPaSeS2", "space_group": "P4/mmm", "property": "spin–orbit splittings at the band edges", "method": {"name": "r²SCAN with spin–orbit coupling", "program": "dft", "known_error": "In our tests on 11 semiconductors with no atom heavier than tellurium, r²SCAN's split-off energies were typically 5% under the measured ones (in Carrier and Wei, arXiv:cond-mat/0403409), while its gaps are usually too narrow, and its spin splittings have had only one test against measurement (Sakano et al., arXiv:1205.3005)."}, "notes": ["The bands, and so the gap, were made self-consistent with spin–orbit coupling, with no atom moved.", "The crystal has an inversion, which with time reversal keeps every level twofold, so no band's spins are split.", "The remaining notes are on the crystal's structure and ground state.", "Few compounds of Pa have been made, so a missing competing phase is likelier than usual.", "The gap in r²SCAN+rVV10 is typically 20 to 30% too narrow, by our tests.", "With spin–orbit coupling a gap in r²SCAN+rVV10 is usually too narrow, so it needn't be nearer the real one than the gap without."], "values": {"r²SCAN_gap_without_the_coupling_eV": 1.3, "r²SCAN_gap_with_the_coupling_eV": 0.96, "valence_top_at": "A", "conduction_bottom_at": "A", "valence_spin_splitting_meV": 0, "valence_spin_splitting_coefficient_α_eV_Å": 0, "conduction_spin_splitting_meV": 0, "conduction_spin_splitting_coefficient_α_eV_Å": 0}, "structure": {"cell": {"a": 5.226, "c": 5.499}, "sites": [["Rb", "1a", 0, 0, 0], ["Pa", "1d", 0.5, 0.5, 0.5], ["Se", "1c", 0.5, 0.5, 0], ["S", "2e", 0, 0.5, 0.5]], "relaxed_in": "r²SCAN+rVV10", "starting_structure": "a calculated one from the Alexandria database"}, "ground_state": {"method": "r²SCAN+rVV10", "program": "dft", "energy_above_hull_meV_per_atom": 5, "magnetic_order": "none"}, "notes_on_the_results": {"notes": ["Without the coupling, the valence edge at A has three levels within 154 meV. With it, the second pair of levels there lies 143 meV lower than the first, and the third 231 meV lower. The closest fit to one threefold level has a split-off energy of 123 meV. That doesn't count as a value, since the fit misses one of the levels by 53 meV.", "Without the coupling, the conduction edge isn't a threefold level that lies clear of the other bands, so it gets no split-off energy."]}, "run_times": {"this_property": ["r²SCAN single point, 2 runs (5 atoms): 9 s (54 k-points) and 13 s (250 k-points) on 4 vCPUs (Intel Xeon).", "r²SCAN single point with band energies, 2 runs (5 atoms, 54 k-points): 10 s (bands at 15 k-points) and 11 s (bands at 58 k-points) on 4 vCPUs (Intel Xeon).", "r²SCAN+SOC single point with band energies (5 atoms, 54 k-points, with a search for the band edges over many further k-points): 6 s on 16 vCPUs (AMD EPYC).", "Together these used 4.5 vCPU-minutes."]}}